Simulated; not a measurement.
{"guest": "S", "face": "PtSi(011)", "about": "S in place of Pt, from the face inwards. That bears on whether it gathers at the face of a growing film of PtSi, or is buried in it. The face was cut from the crystal with a = 5.66, b = 3.63, c = 5.97 Å, with Si outermost.", "method": "Plane-wave PAW DFT in VASP 6.6.1, with its usual datasets at 450 eV. rev-vdW-DF2 made the structures, from the proposals of the learned potential PET-MAD. RPBE, BEEF-vdW and r²SCAN+rVV10 are single points on those, with all lengths scaled to each one's own lattice. The face is an ideal one, in a small cell with no other defect, and energies are electronic unless they say otherwise. The slab is Pt32Si32, 11.3 Å thick with its lowest 20 atoms held, in a cell of 0.79 nm² by 24.9 Å. Its k-mesh is 3×3 for structures and 4×4 shifted for energies, which are extrapolated from a Gaussian smearing of 0.2 eV, and have a dipole correction. The slab's runs have no spin, and each state was tested for a magnet from one start in rev-vdW-DF2. As the clean slab relaxed, an atom moved by 0.34 Å from the ideal cut. Against rev-vdW-DF2's, lengths are +0.7% in RPBE, +0.5% in BEEF-vdW, -0.5% in r²SCAN+rVV10. The guest is counted from H2S less H2, in the gas, and the atom that it replaces from solid Pt, which needn't be in equilibrium with this compound.", "search": "One Pt atom was replaced in each of 2 of its planes. At each site, PET-MAD relaxed 32 starts up to 1.5 Å off the site, and DFT the lowest one or two that stayed within 2.4 Å of it and left the other atoms on theirs. Any structure in which whole planes of the film had slid was set aside, even if lower, since these values are for the unfaulted film. The guest may be lower between the atoms, on top of the face, or where a neighbour has filled the site, none of which is sought here, and nor is any barrier.", "known_errors": ["Our check against measurements, mostly quoted ones, had only lone atoms in pure metals, with no halogen and only two on a lattice site. It added the interstitials' zero-point energies. For the deepest H's energy against the enthalpy of solution in the bulk, in 14 cases (H), rev-vdW-DF2 was off by a mean 0.11 eV (24% of their mean size), and by 21% in the changes between them, which met our mark. The first figure is 42% in RPBE, 52% in BEEF-vdW and 23% in r²SCAN+rVV10. For the face's state against the deepest, beside the enthalpy of segregation, in 15 cases (C, S, Si and H), rev-vdW-DF2 was off by a mean 0.29 eV (23% of their mean size), and by 56% in the changes between them, which missed our mark. The first figure is 25% in RPBE, 25% in BEEF-vdW and 30% in r²SCAN+rVV10. Those on a lattice site were off by 0.70 eV (50%) and 0.75 eV (79%), against measurements that we had marked beforehand as weak.", "In random samples, the differences between a case's states and tops moved by a mean 0.01 eV (1% of their mean size) and at most 0.10 eV, in 174 cases, with two more k-points each way in rev-vdW-DF2. Lone atoms' formation energies then moved by a mean 0.01 eV (1% of their mean size) and at most 0.14 eV, in 171 cases. The Bader charges' grid wasn't tested.", "Our DFT code, a second code with its own datasets, differed on the energies between states and tops by a mean 0.02 eV (1% of their mean size) and at most 0.14 eV, in 122 cases, and in r²SCAN+rVV10 by a mean 0.02 eV (1% of their mean size) and at most 0.15 eV, in 122 cases. It didn't repeat the formation energies.", "On lattice sites, a larger slab moved those differences in rev-vdW-DF2 by a mean 0.11 eV (13% of their mean size) and at most 0.53 eV, in 18 cases, and the formation energies by a mean 0.09 eV (5% of their mean size) and at most 0.59 eV, in 20 cases.", "Between the atoms, a larger slab moved those differences in rev-vdW-DF2 by a mean 0.08 eV (4% of their mean size) and at most 0.37 eV, in 9 cases, and the formation energies by a mean 0.05 eV (4% of their mean size) and at most 0.20 eV, in 9 cases.", "With three times the starts, on the same potential, 1 of 119 states and 1 of 15 tops were new or over 0.05 eV lower."], "sites": [{"site_under_the_outermost_atoms_Å": 1.0, "the_guest_lies": "beside or over the vacancy, rather than in it", "formation_energy_eV": {"rev-vdW-DF2": 0.31, "RPBE": 0.72, "BEEF-vdW": 0.36, "r²SCAN+rVV10": 0.38, "range": "0.41 eV, 93% of their mean size", "signs": "agree"}, "energy_over_that_at_4.0_Å_eV": {"rev-vdW-DF2": -2.45, "RPBE": -2.6, "BEEF-vdW": -2.6, "r²SCAN+rVV10": -2.87, "range": "0.42 eV, 16% of their mean size", "signs": "agree"}, "in_rev-vdW-DF2": {"move_off_the_site_Å": 2.21, "height_over_the_clean_face's_outermost_atoms_Å": 1.17, "nearest_neighbours_Å": {"Si": [2.17, 2.2]}, "bader_charge_e": -1.14, "largest_move_of_a_film_atom_Å": 0.82, "it_and_its_neighbours_Å": "S 0.00 0.00 1.17; Si 0.52 -1.49 -0.33; Si -1.73 0.16 -0.18"}}, {"site_under_the_outermost_atoms_Å": 4.0, "the_guest_lies": "in the site", "formation_energy_eV": {"rev-vdW-DF2": 2.76, "RPBE": 3.32, "BEEF-vdW": 2.96, "r²SCAN+rVV10": 3.25, "range": "0.56 eV, 18% of their mean size", "signs": "agree"}, "in_rev-vdW-DF2": {"move_off_the_site_Å": 0.67, "height_over_the_clean_face's_outermost_atoms_Å": -4.08, "nearest_neighbours_Å": {"Si": [2.24, 2.28, 2.5, 2.5], "Pt": [2.46]}, "bader_charge_e": -1.08, "largest_move_of_a_film_atom_Å": 0.28, "it_and_its_neighbours_Å": "S 0.00 0.00 -4.08; Si 1.79 -0.65 -2.90; Si 0.19 0.58 -6.27; Pt 1.58 1.88 -4.05; Si -0.83 2.07 -2.95; Si 0.26 -2.28 -5.09"}}], "run_times": ["rev-vdW-DF2 single points on a crystal at several volumes in VASP, 2 runs (1 to 8 atoms): 353 to 790 s each on 16 vCPUs (AMD EPYC, Intel Xeon).", "RPBE single points on a crystal at several volumes in VASP, 2 runs (1 to 8 atoms): 21 to 208 s each on 16 vCPUs (AMD EPYC).", "BEEF-vdW single points on a crystal at several volumes in VASP, 2 runs (1 to 8 atoms): 467 to 862 s each on 16 vCPUs (AMD EPYC).", "r²SCAN+rVV10 single points on a crystal at several volumes in VASP, 2 runs (1 to 8 atoms): 132 to 845 s each on 16 vCPUs (AMD EPYC).", "a search with the learned potential PET-MAD, 3 runs (64 atoms): 73 to 78 s each on 16 vCPUs (AMD EPYC, Intel Xeon).", "rev-vdW-DF2 relaxation of a slab in VASP, with the learned potential PET-MAD choosing the steps, 5 runs (64 atoms): 652 to 1,247 s each on 16 vCPUs (AMD EPYC, Intel Xeon).", "rev-vdW-DF2 single point on a slab in VASP, with Bader's charges by critic2, 4 runs (64 atoms): 338 to 623 s each on 16 vCPUs (AMD EPYC, Intel Xeon).", "RPBE, BEEF-vdW and r²SCAN+rVV10 single points on a slab in VASP, 3 runs (64 atoms): 1,931 to 3,095 s each on 16 vCPUs (AMD EPYC, Intel Xeon).", "rev-vdW-DF2 test for spin in VASP, 3 runs (64 atoms): 1,245 to 2,313 s each on 16 vCPUs (AMD EPYC).", "rev-vdW-DF2 relaxation of a molecule, and its single points in four functionals, in VASP, 2 runs (2 to 3 atoms): 132 to 206 s each on 16 vCPUs (AMD EPYC)."]}